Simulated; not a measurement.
{"formula": "CsRbNaCl3", "space_group": "P2_1/m", "property": "spin–orbit splittings at the band edges", "method": {"name": "r²SCAN with spin–orbit coupling", "program": "dft", "known_error": "In our tests on 11 semiconductors with no atom heavier than tellurium, r²SCAN's split-off energies were typically 5% under the measured ones (in Carrier and Wei, arXiv:cond-mat/0403409), while its gaps are usually too narrow, and its spin splittings have had only one test against measurement (Sakano et al., arXiv:1205.3005)."}, "notes": ["The bands, and so the gap, were made self-consistent with spin–orbit coupling, with no atom moved.", "The crystal has an inversion, which with time reversal keeps every level twofold, so no band's spins are split.", "The remaining notes are on the crystal's structure and ground state.", "The gap of a halide in r²SCAN+rVV10 is typically 25 to 35% too narrow, by our tests."], "caution": "The crystal's structure or ground state is in some doubt; see the notes after the results.", "values": {"r²SCAN_gap_without_the_coupling_eV": 5.32, "r²SCAN_gap_with_the_coupling_eV": 5.31, "valence_top_at": "Γ", "conduction_bottom_at": "Γ", "valence_spin_splitting_meV": 0, "valence_spin_splitting_coefficient_α_eV_Å": 0, "conduction_spin_splitting_meV": 0, "conduction_spin_splitting_coefficient_α_eV_Å": 0}, "structure": {"cell": {"a": 7.824, "b": 4.567, "c": 11.181, "beta": 102.44}, "sites": [["Cs", "2e", 0.3459, 0.25, 0.3254], ["Rb", "2e", 0.7613, 0.25, 0.0553], ["Na", "2e", 0.1241, 0.25, 0.6389], ["Cl", "2e", -0.0447, 0.25, 0.8265], ["Cl", "2e", 0.4362, 0.25, 0.8171], ["Cl", "2e", 0.7947, 0.25, 0.4702]], "relaxed_in": "r²SCAN+rVV10", "starting_structure": "a calculated one from the Alexandria database"}, "ground_state": {"method": "r²SCAN+rVV10", "program": "dft", "energy_above_hull_meV_per_atom": 36, "magnetic_order": "none"}, "notes_on_the_results": {"notes": ["Without the coupling, neither edge is a threefold level that lies clear of the other bands, so no split-off energy is given.", "The remaining notes are on the crystal's structure and ground state.", "The crystal's relaxation moved far from the starting structure."]}, "run_times": {"this_property": ["r²SCAN single point, 2 runs (12 atoms): 7 s (24 k-points) and 13 s (96 k-points) on 4 vCPUs (AMD EPYC).", "r²SCAN single point with band energies (12 atoms, 24 k-points, bands at 68 k-points): 5 s on 16 vCPUs (AMD EPYC).", "r²SCAN single point with band energies (12 atoms, 24 k-points, bands at 5 k-points): 5 s on 4 vCPUs (AMD EPYC).", "r²SCAN+SOC single point with band energies (12 atoms, 24 k-points, with a search for the band edges over many further k-points): 34 s on 16 vCPUs (Intel Xeon).", "Together these used 12 vCPU-minutes."]}}